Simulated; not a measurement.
{"title": "Diffusion of Al through orthorhombic MoN, by Mo vacancies", "series": ["Al in conducting nitrides, on a metal's site", "Guests in orthorhombic MoN, on the Mo site"], "method": "Plane-wave PAW DFT in our DFT code, in a neutral periodic cell of the ideal crystal, of fixed size, at 0 K, with no zero-point energy or spin–orbit coupling. The learned potential PET-OMat-S 1.0 proposed starting structures, and gives none of the values. r²SCAN relaxed them with quicker settings: a 2×2×2 k-mesh, a smearing of 0.2 eV, coarser grids, larger cores for a host's late metals, and plane waves that fade out around 390 eV. r²SCAN's energies are single points at those structures, on a 7×7×6 mesh (interpolated from a coarser one) with that cutoff at 510 eV and a search for lower electronic and magnetic states, and are extrapolated from a smearing of 0.1 eV to none. PBEsol, RPBE and optB86b-vdW gave single points on the coarse mesh, with spin only where r²SCAN has moments and with those structures stretched to each one's own lattice, and take r²SCAN's correction for the mesh. ", "search": "The potential found 18 forms and tried 79 paths between them. r²SCAN then made 21 relaxations, screened the saddles that could matter by single points, and made 26 climbing-image elastic bands, from bent starts. No saddle's vibrations were calculated. The search allows one vacancy, within 4.8 Å of the guest, and at most one host atom on a wrong site, so it leaves out clusters of vacancies. This is diffusion through the perfect lattice, while in a real film grain boundaries are often much faster.", "definitions": "The migration barrier is the highest saddle of the lowest path found on which the guest can travel without end, over the defect's lowest form. The pair has to travel as a whole, so the vacancy must also get round the guest, or leave it and come back. A binding energy is positive where the two attract. The activation energies are the highest saddle over the lone guest on its site, with and without the cost of making the vacancy, and hold at low temperature while few guests are paired. But where a vacancy costs less than the binding energy, most guests on these sites are paired in equilibrium, so the one with equilibrium vacancies counts from the pair, and equals the migration barrier. Clusters aren't allowed for. A guest that prefers another sort of site has to pay that difference too. A removed host atom goes to a reservoir at either of two limits. Each is where the host meets that pure element (body-centred cubic Mo; N₂ gas) or, if that comes first, where the other element's vacancies cost nothing. Each method has its own limits, which are named as in r²SCAN. These are outer bounds, which ignore antisites, the host's other compounds and any that the guest would form. A relaxation volume is by how much the defect would swell the crystal at a fixed shape (which the bulk modulus also assumes), and directions are on the conventional cell's three axes.", "known_errors": "Against measurements, the main method's activation energies with equilibrium vacancies, taken at a pure element's chemical potential or midway between the two and not at these records' narrower limits, were 51% off on average (2.25 eV, and at worst 101% too high, for Mo in MoSi₂) for 10 cases in TiC, ZrC, NbC, NiAl, MoSi₂, TiSi₂, CoSi₂ and TiN, and 9 were too high. That misses our mark for the values. The other functionals erred alike. The cell's size and the search's limits explain a part. The rest, which wasn't tested, is probably that real samples are off stoichiometry, and diffuse by clusters of defects or along boundaries. So diffusion in a real film may be many decades faster. The barrier wasn't checked apart from the other terms. In tests, a final mesh 1.6 times as dense moved 9 barriers by 0.01 eV on average (0.4% of their size, and 0.03 eV at most), and 21 vacancies' formation energies by 0.03 eV on average (1.4% of their size, and 0.13 eV at most). Cells of twice the size moved 14 barriers by 0.09 eV on average (3.0% of their size, and 0.39 eV at most), and 12 vacancies' formation energies by 0.07 eV on average (2.3% of their size, and 0.29 eV at most). VASP in our DFT code's place moved 7 barriers by 0.01 eV on average (0.3% of their size, and 0.02 eV at most), and 4 vacancies' formation energies by 0.01 eV on average (0.3% of their size, and 0.02 eV at most). The search can miss a lower path or form. Of 53 routes that a test searched again, twice as hard and with other potentials, 4 ended with a saddle or a resting form over 0.1 eV lower, and 2 with one that much higher, by up to 23% of the barrier. Binding energies are less sure in proportion. The denser mesh moved 7 of them by 0.03 eV on average (9% of their size, and 0.06 eV at most), and the larger cells moved 10 by 0.04 eV (10%, and 0.14 eV at most).", "doubts": ["Some of these results are doubtful; see the notes after them."], "host": {"name": "orthorhombic MoN", "structure": "MnP type, a distortion of the NiAs stacking, as a model of the hexagonal δ phase, which is unstable at 0 K in r²SCAN", "space_group": "Pnma (62)", "r²SCAN lattice constants, Å": [5.619, 2.854, 5.016], "r²SCAN bulk modulus, GPa": 355, "supercell": "96 sites, at least 10.24 Å from their images", "formation energy, eV per atom": {"r²SCAN": -0.51, "PBEsol": -0.61, "RPBE": -0.22, "optB86b-vdW": -0.59}, "r²SCAN mean Bader charges, e": {"Mo": 1.48, "N": -1.48}, "r²SCAN chemical potentials, in eV from the pure elements'": {"Mo-rich": {"Mo": 0.0, "N": -1.03}, "N-rich": {"Mo": -1.03, "N": 0.0}}}, "values": {"migration barrier, eV": {"r²SCAN": 2.77, "PBEsol": 3.14, "RPBE": 2.73, "optB86b-vdW": 2.98}, "vacancy's formation energy, eV": {"against pure Mo": {"r²SCAN": 1.04, "PBEsol": 1.07, "RPBE": 0.53, "optB86b-vdW": 1.07}, "Mo-rich": {"r²SCAN": 1.04, "PBEsol": 1.07, "RPBE": 0.53, "optB86b-vdW": 1.07}, "N-rich": {"r²SCAN": 0.01, "PBEsol": 0.0, "RPBE": 0.09, "optB86b-vdW": 0.0}}, "activation energy with equilibrium vacancies, eV": {"Mo-rich": {"r²SCAN": 3.37, "PBEsol": 3.77, "RPBE": 2.82, "optB86b-vdW": 3.62}, "N-rich": {"r²SCAN": 2.77, "PBEsol": 3.14, "RPBE": 2.73, "optB86b-vdW": 2.98}}, "binding energy of the lowest pair, eV": {"r²SCAN": 0.44, "PBEsol": 0.44, "RPBE": 0.44, "optB86b-vdW": 0.43}, "activation energy at a fixed concentration of vacancies, eV": {"r²SCAN": 2.33, "PBEsol": 2.7, "RPBE": 2.3, "optB86b-vdW": 2.55}, "r²SCAN binding energy of a pair 4.04 Å apart, partly with the quicker settings, eV": 0.12, "the path's highest hop that moves the guest": {"in which": "the guest moves 2.55 Å", "its top over the lowest pair, eV": {"r²SCAN": 1.57, "PBEsol": 1.7, "RPBE": 1.56, "optB86b-vdW": 1.62}}, "directions": "That barrier is for travel along [0 1 0] or any equivalent. A vacancy that goes further than 4.8 Å from the guest wasn't tried, and might open more directions at that barrier.", "migration barrier within the (1 0 0) plane or any equivalent (an upper bound), eV": {"r²SCAN": 2.88, "PBEsol": 3.55, "RPBE": 3.06, "optB86b-vdW": 3.31}, "migration barrier in all three dimensions (an upper bound), eV": {"r²SCAN": 3.39, "PBEsol": 3.74, "RPBE": 3.3, "optB86b-vdW": 3.57}, "agreement": "r²SCAN, PBEsol, RPBE and optB86b-vdW put the migration barrier from 2.73 to 3.14 eV, a spread of 15% of r²SCAN's value."}, "rates": {"about": "Each is log₁₀ of a rate in s⁻¹, as ν exp(−E/kT) with that functional's energy. ν is 8.1 THz, the frequency in a sine-shaped well of the limiting hop's r²SCAN height, length and mass. That leaves out the entropy and the number of equivalent hops, which can add two or more decades, and an error of 0.1 eV is 0.75 decades at 400 °C.", "one pair's passages over the highest saddle": {"100 °C": {"r²SCAN": -24.5, "PBEsol": -29.5, "RPBE": -24.0, "optB86b-vdW": -27.3}, "400 °C": {"r²SCAN": -7.8, "PBEsol": -10.6, "RPBE": -7.6, "optB86b-vdW": -9.4}, "800 °C": {"r²SCAN": -0.1, "PBEsol": -1.8, "RPBE": 0.1, "optB86b-vdW": -1.1}}}, "the lowest form, in r²SCAN": {"form": "The guest is on a site of Mo, 0.14 Å from its centre. Empty site: Mo (2.5 Å from the guest).", "guest's nearest atoms' distances, Å": {"N": [2.01, 2.04, 2.05, 2.09, 2.22, 2.28]}, "guest's Bader charge, e": 2.51, "guest's Bader volume, Å³": 3.7, "guest's moment, μB": 0.0, "relaxation volume, Å³": -7.6, "atoms around the guest (x y z from it, Å)": "N -1.41 -1.32 0.57; N 1.44 0.19 1.43; N 1.24 -1.29 -1.00; N -1.34 1.47 0.63; N 1.26 1.52 -1.01; N -1.29 0.13 -1.88; Mo 2.75 0.12 -0.32; Mo -2.76 0.14 -0.34; Mo 0.02 1.67 2.28; Mo 0.01 -2.89 -0.09; Mo 0.01 3.04 -0.06; Mo 0.01 -1.35 -2.84; Mo 0.02 1.58 -2.87; N 1.46 -2.73 1.44; N -1.32 0.16 3.17"}, "the highest saddle, in r²SCAN": {"on a hop in which": "an atom of Mo moves 1.33 Å", "that atom's nearest atoms' distances, Å": {"N": [1.89, 1.91, 1.93]}, "guest's nearest atoms' distances, Å": {"N": [1.97, 2.02, 2.06, 2.09, 2.11, 2.14]}, "guest's Bader charge, e": 2.52, "guest's Bader volume, Å³": 3.4, "guest's moment, μB": 0.01, "relaxation volume, Å³": -3.4, "atoms around the guest (x y z from it, Å)": "N 1.23 1.22 -0.94; N -1.21 -0.02 -1.62; N -1.29 -1.37 0.82; N 1.29 -1.42 -0.84; N 1.39 0.02 1.59; N -1.39 1.39 0.83; Mo -2.73 -0.02 -0.11; Mo 2.81 -0.04 -0.12; Mo 0.07 -1.53 2.44; Mo 0.07 1.59 2.41; Mo 0.05 -2.95 0.14; Mo 0.04 1.35 -2.69; Mo 0.07 -1.40 -2.68; Mo 1.01 2.89 -0.01"}, "path": {"about": "Energies here are r²SCAN's with the quicker settings, over form A, which is the lowest with the final ones. These hops can be repeated without end, and each round advances the guest by 1.43 Å along [0 1 0] on average.", "forms": {"A": {"energy, eV": 0.0, "form": "The guest is on a site of Mo, 0.14 Å from its centre. Empty site: Mo (2.5 Å from the guest)."}, "B": {"energy, eV": 0.29, "form": "The guest is on a site of Mo, 0.12 Å from its centre. Empty site: Mo (4.0 Å from the guest)."}, "C": {"energy, eV": 2.25, "form": "The guest is on a site of Mo, 0.14 Å from its centre. Empty or shared sites: Mo (2.8 Å from the guest), Mo (4.0 Å from the guest). An atom of Mo (3.2 Å from the guest) lies off the sites, 1.89 Å from an atom of N."}, "D": {"energy, eV": 0.29, "form": "The guest is on a site of Mo, 0.22 Å from its centre. Empty site: Mo (2.7 Å from the guest)."}, "E": {"energy, eV": 2.45, "form": "The guest is on a site of Mo, 0.14 Å from its centre. Empty or shared sites: Mo (2.8 Å from the guest), Mo (4.0 Å from the guest). An atom of Mo (3.2 Å from the guest) lies off the sites, 1.89 Å from an atom of N."}, "F": {"energy, eV": 0.42, "form": "The guest is on a site of Mo, 0.15 Å from its centre. Empty site: Mo (4.0 Å from the guest)."}, "G": {"energy, eV": 0.47, "form": "The guest is on a site of Mo, 0.16 Å from its centre. Empty site: Mo (3.9 Å from the guest)."}, "H": {"energy, eV": 2.31, "form": "The guest is on a site of Mo, 0.22 Å from its centre. Empty or shared sites: Mo (3.0 Å from the guest), Mo (4.0 Å from the guest). An atom of Mo (3.2 Å from the guest) lies off the sites, 1.89 Å from an atom of N."}, "I": {"energy, eV": 0.33, "form": "The guest is on a site of Mo, 0.29 Å from its centre. Empty site: Mo (2.8 Å from the guest)."}}, "hops": [{"from": "B", "to": "C", "in which": "an atom of Mo moves 1.29 Å", "top, eV": 2.36}, {"from": "C", "to": "D", "in which": "an atom of Mo moves 1.31 Å", "top, eV": 2.36}, {"from": "D", "to": "E", "in which": "an atom of Mo moves 1.26 Å", "top, eV": 2.52}, {"from": "E", "to": "F", "in which": "an atom of Mo moves 1.33 Å", "top, eV": 2.75}, {"from": "F", "to": "G", "in which": "an atom of Mo moves 2.68 Å", "top, eV": 2.93}, {"from": "G", "to": "H", "in which": "an atom of Mo moves 1.32 Å", "top, eV": 2.44}, {"from": "H", "to": "I", "in which": "an atom of Mo moves 1.27 Å", "top, eV": 2.64}, {"from": "I", "to": "I", "in which": "the guest moves 2.55 Å", "top, eV": 1.51}, {"from": "I", "to": "H", "in which": "an atom of Mo moves 1.27 Å", "top, eV": 2.64}, {"from": "H", "to": "G", "in which": "an atom of Mo moves 1.32 Å", "top, eV": 2.44}, {"from": "G", "to": "F", "in which": "an atom of Mo moves 2.68 Å", "top, eV": 2.93}, {"from": "F", "to": "E", "in which": "an atom of Mo moves 1.33 Å", "top, eV": 2.75}, {"from": "E", "to": "D", "in which": "an atom of Mo moves 1.26 Å", "top, eV": 2.52}, {"from": "D", "to": "D", "in which": "the guest moves 2.48 Å", "top, eV": 1.2}, {"from": "D", "to": "C", "in which": "an atom of Mo moves 1.31 Å", "top, eV": 2.36}, {"from": "C", "to": "B", "in which": "an atom of Mo moves 1.29 Å", "top, eV": 2.36}]}, "notes_on_the_results": {"doubts": ["With the quicker settings the perfect supercell distorts by itself, and gains 0.07 eV. Its defects may distort it differently, so their energies are uncertain by about that much.", "The final run for the highest saddle fell 0.03 eV into another electronic or magnetic state, and the atoms weren't relaxed again.", "The final run for another saddle fell 0.24 eV into another electronic or magnetic state, and the atoms weren't relaxed again."]}, "run_times": ["r²SCAN relaxation of the perfect supercell, in our DFT code (96 atoms): 48 s on 16 vCPUs (AMD EPYC).", "r²SCAN single points at the full cutoff, on the fine mesh with a search for lower electronic states, and on the coarse mesh, in our DFT code, 12 runs (95 to 96 atoms): 509 to 1,368 s each on 16 vCPUs (AMD EPYC).", "single points in PBEsol, RPBE, optB86b-vdW, in our DFT code, 4 runs (95 to 96 atoms): 63 to 8,195 s each on 8 vCPUs (AMD EPYC).", "relaxations of a reference crystal or molecule in each functional, in our DFT code, 8 runs (1 to 8 atoms): 4 to 66 s each on 8 vCPUs (AMD EPYC).", "a search for forms and paths with the learned potential PET-OMat-S 1.0, which only proposes structures (95 atoms): 956 s on 8 vCPUs (AMD EPYC).", "a stretch of the search for the lowest path, which is many r²SCAN relaxations and elastic bands, in our DFT code, 5 runs (95 atoms): 3 to 3,008 s each on 16 vCPUs (AMD EPYC).", "single points in HSE06, in our DFT code (95 atoms): 87 s on one H200.", "a search for single sites' forms with the learned potential PET-OMat-S 1.0, which only proposes structures, 2 runs (95 to 96 atoms): 65 to 493 s each on 4 vCPUs (AMD EPYC, Intel Xeon).", "r²SCAN relaxations of one site, in our DFT code, 2 runs (95 to 96 atoms): 68 to 101 s each on 8 vCPUs (AMD EPYC)."]}